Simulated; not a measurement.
{"film": "amorphous Ga–Zn oxide (Ga:Zn = 1:2)", "defect": "an added H₂ molecule", "series": "H₂ molecules in amorphous Ga–Zn oxide (Ga:Zn = 1:2), from site to site", "method": "Plane-wave PAW DFT in our DFT code, at the one k-point (¼, ¼, ¼) and at the film's own fixed lattice. r²SCAN found the structures, with the middle of a smooth cutoff at 330 eV in the searches and then at 540 eV. HSE06, DD-PBE0 and HISS are single points at those structures, at 510 eV. DD-PBE0 has 1/ε∞ = 0.302 of exact exchange, by the film's calculated ε∞, and HISS is a double range-separated hybrid. An even number of electrons was relaxed without spin, and then tested for a lower magnetic state in r²SCAN, but in the hybrids only at saddles with a narrow gap. \"HSE06, relaxed\" is no single point, but has each structure converged again in HSE06. At each charge DFT relaxed starting structures about the site, and for a full shell that stayed there a learned potential proposed more. The lowest form at the site was taken, which needn't be the lowest in the cell. Where hops were searched, it then settled, step by step, into any lower minimum that it reaches with its electrons kept, either over less than 0.2 eV or, if that minimum is no hop away, by a way no higher than its lowest hop. Values are for the settled form unless they say otherwise. Only intact H₂ was searched, and a split pair may lie lower. Its turning is treated as a harmonic vibration, which is crude in a wide void. A formation energy has the Fermi level at the conduction edge, counts O from ½O₂ and H from ½H₂ at rest, and has Kumagai and Oba's correction for a charge's images. A level (q/q′) is the Fermi level at which those charges tie. Levels are counted from the same method's conduction edge in the perfect cell, with its atoms at rest, so a negative one is in the gap and a positive one in the band. That edge is at Γ, from a 2×2×2 mesh. Electrons that spread over more than a quarter of the atoms are the band's, and give no value. Atoms' shares and charges, lengths and harmonic wavenumbers are r²SCAN's. A free energy adds the ideal gas and three modes for each atom that comes or goes, and no other change in the film's vibrations or edges. To see whether the glass itself had relaxed, each full shell's form was undone, with any missing O put back in the best of up to 25 holes. A form one hop away wasn't, and may include such a gain. It's the end of one of the lowest few hops, and others may end lower. In, Ga and Zn count as bonded to O within 2.65, 2.35 and 2.5 Å, and to H within 2.45, 2.2 and 2.25. A bond to O is broken or made if it passes that by 0.15 Å on both sides. Coordinates are in Å from the O, the vacant site, the H or the middle of two H.", "film's_making": "The film is modelled by 7 cubic, periodic and stoichiometric cells of 156 atoms, with no surface and no hydrogen of their own. A learned potential cooled each from a melt, at 30 K/ps from 1,900 to 700 K, at no pressure. Most compositions were cooled more slowly, but those like this one then tend to crystallise. 1 more of this film's cells was dropped for beginning to crystallise. r²SCAN relaxed the cells to zero pressure, though a cube keeps a shear stress of about 1 GPa, and aged them: it put a vacancy (neutral, and +2) or a proton at each O, or a hydride beside each metal atom, relaxed, undid that and relaxed again, and kept any form that was over 0.04 eV lower with no O–O or metal–metal bond. A wider search can still find lower ones. A sputtered or ALD film isn't made so, and its structure may differ.", "known_errors": "At 34 sites r²SCAN's search was repeated with twice the effort and another seed. Of their 60 forms, 49 kept their energy within 0.05 eV. Seven came out lower, by up to 0.4 eV (about 30% of r²SCAN's gap), and four higher, by up to 0.75. Forms in five compositions were relaxed again in cells eight times as large, in r²SCAN at the lower cutoff and with no new search. Some bare vacancies then gave their electrons to the band, and fell by 0.4 to 1.5 eV (30% of r²SCAN's gap or more), so the small cell can hold forms that a film wouldn't. They were all three neutral ones whose filled level lay within 0.3 eV of the conduction edge, three of 13 from there to 0.7, and seven of nine at +1 within 0.6, but none of 13 deeper forms. With electrons kept at the defect, 39 levels moved by 0.05 eV (root mean square; 4% of that gap), and 81 formation energies by 0.06, but 20 others, in which more than five atoms move over 0.5 Å, by 0.18 (15%). At the same structures, 16 r²SCAN levels differed in VASP by 0.04 eV, and 40 formation energies by 0.07 (root mean squares; 3 and 5% of the gap). From each method's conduction edge, 29 levels lay on average 0.57 eV higher in r²SCAN than in the RPA with G₀W₀'s edge, and 0.40 higher in HSE06 (19 and 14% of G₀W₀'s gap). DD-PBE0's and HISS's differed from the RPA's by 2 and 5% of it (root mean squares), though their gaps are 17% wider.", "lab_check": "We found no measured energy of H₂ in such a film, so that is unchecked. In crystalline ZnO, r²SCAN's harmonic H–H stretch was 1.4% under the one that measured lines imply.", "cell": {"atoms": "Ga24 Zn48 O84", "side_Å": 12.62, "film's_density_g/cm³": 5.14}, "site": "cell 7, site 93, an O that was chosen beside its cell's widest void", "cell's_gap_eV": {"r²SCAN": 1.58, "HSE06": 2.79, "DD-PBE0": 4.0, "HISS": 3.7, "HSE06, relaxed": 2.82}, "charges": [{"charge": "0", "starting_structures": "33, of which 4 went to another place or bonding", "hydrogen_is": "H₂", "hydrogen": [{"nearest_O_Å": 2.366, "other_H_Å": 0.752, "Bader_charge_e": 0.06}, {"nearest_O_Å": 2.47, "other_H_Å": 0.752, "Bader_charge_e": -0.07}], "from_the_chosen_site_Å": 2.75, "film's_change": {"furthest_move": "O by 0.09 Å"}, "atoms_within_3.5_Å_xyz": "H -0.30 0.05 -0.21; H 0.30 -0.05 0.21; Zn 1.46 -1.56 -1.37; Zn -0.68 0.29 2.53; O -2.36 1.06 -0.79; O -0.06 -0.97 -2.57; O 2.55 -1.07 0.40; O -0.67 2.08 1.82; Zn -1.81 2.41 0.35; O 0.38 -1.55 2.61; O -2.34 -0.70 1.98; O 0.26 1.98 -2.52; O 2.21 1.93 1.41; Zn 1.65 -2.50 1.35; O 0.99 -3.13 -0.29; Zn -3.31 -0.26 0.17; Zn 2.81 0.18 1.85; O -2.75 -1.68 -1.06", "H's_wavenumbers_cm⁻¹": [4240, 565, 429, 395, 357, 168], "formation_energy_eV": {"r²SCAN": 0.0, "HSE06": 0.12, "DD-PBE0": 0.1, "HISS": 0.08, "HSE06, relaxed": 0.12}, "a_lower_form_one_hop_away": {"hop": "from H₂ to one H on metal and a hydroxyl", "barrier_in_r²SCAN_eV": 0.73, "formation_energy_eV": {"r²SCAN": -0.25, "HSE06": -0.13, "DD-PBE0": -0.13, "HISS": -0.12, "HSE06, relaxed": -0.13}}, "to_add_for_a_free_energy_eV": {"for its H, against 0.05 bar of H₂": {"100 °C": 0.57, "250 °C": 0.77, "400 °C": 0.96}}}], "note_on_the_runs": "A run of rough relaxations has up to four, with the time of all and the steps of the longest.", "run_times": ["rough r²SCAN relaxations of a search, in our DFT code, 10 runs (156 to 158 atoms): 55 to 2,528 s each on 4 vCPUs (AMD EPYC, Intel Xeon).", "relaxations with a learned potential, and not DFT (158 atoms): 4 s on one shared H100.", "r²SCAN relaxation and single point, in our DFT code (158 atoms): 158 s on 8 vCPUs (AMD EPYC).", "single points in HSE06, DD-PBE0, HISS, with the search for lower states, in our DFT code (158 atoms): 47 s on one H100.", "HSE06 relaxation and single point, in our DFT code (158 atoms): 22 s on one H100.", "r²SCAN force constants by finite differences, in our DFT code (158 atoms): 565 s on 8 vCPUs (Intel Xeon).", "the molecule H₂ in each method, in our DFT code (2 atoms): 42 s on one H200.", "rough r²SCAN relaxations of a search, in our DFT code (156 atoms): 7 s on one H200.", "r²SCAN relaxation and single point, in our DFT code (156 atoms): 10 s on one H200.", "single points in HSE06, DD-PBE0, HISS, with the search for lower states, in our DFT code (156 atoms): 34 s on one H200.", "HSE06 relaxation and single point, in our DFT code (156 atoms): 20 s on one H200.", "single points in r²SCAN, HSE06, DD-PBE0, HISS, with the search for lower states, in our DFT code (156 atoms): 102 s on one H200.", "single points in HSE06, with the search for lower states, in our DFT code (156 atoms): 30 s on one H200."]}